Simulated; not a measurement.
{"formula": "Sr2NiAu", "space_group": "Amm2", "property": "Bader charges", "method": {"name": "r²SCAN, with Bader's analysis of the density", "program": "our DFT code", "known_error": "In our tests on over 100 crystals, our DFT code's and VASP's mean charges of an element differed by 0.01 e in the median, and by about 0.3 e at most, in perchlorates, where our DFT code's match a calculation with all the electrons."}, "notes": ["A Bader charge is not an oxidation state: in a salt it's usually smaller, and in an alloy it also counts how the atoms share the space.", "Our own script averages the atoms' charges, and gives any maximum of the density on a bond between two like atoms of a non-metal or metalloid to those atoms.", "Electrons between the atoms, as in an electride, count as an atom's unless the density has a maximum there.", "The values leave out spin–orbit coupling."], "values": {"mean_charges_e": {"Sr": 1.28, "Ni": -1.04, "Au": -1.52}, "mean_basin_volumes_Å3": {"Sr": 21.9, "Ni": 30.1, "Au": 36.8}}, "structure": {"cell": {"a": 4.431, "b": 4.41, "c": 11.332}, "sites": [["Sr", "2a", 0, 0, 0], ["Sr", "2b", 0.5, 0, 0.2824], ["Ni", "2a", 0, 0, 0.6959], ["Au", "2b", 0.5, 0, 0.5793]], "relaxed_in": "r²SCAN", "starting_structure": "a calculated one from the Alexandria database"}, "ground_state": {"method": "r²SCAN", "program": "our DFT code", "energy_above_hull_meV_per_atom": 86, "magnetic_order": "none"}, "run_times": {"this_property": ["Our DFT code, r²SCAN single point with Bader charges (4 atoms, 1,944 k-points): 71 s on 4 vCPUs (Intel Xeon)."]}}